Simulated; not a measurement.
{"formula": "CaAg2Ga2", "space_group": "P4/nmm", "property": "optical response and colour of a metal", "method": {"name": "r²SCAN", "program": "dft", "known_error": "In our tests on 21 metals, its reflectance near 633 nm missed the measured one by 4 percentage points in the median, but by 19 to 28 in copper, TiN and AuAl₂, and in an earlier test by 38 in VN."}, "notes": ["The spectrum is that of independent particles, without local fields or spin–orbit coupling. The free electrons' damping isn't calculated, but taken as 0.1 eV. The transitions between bands are smeared by 0.1 eV, and their lifetimes, which would smooth peaks and dips, are left out.", "A reflectance is a flat surface's at normal incidence, and the colour is that of its mirror reflection in daylight. They and ε are means over polarisations. The film is free-standing and has that mean ε, and the sunlight is AM1.5G. The sphere is far smaller than the wavelength, and a value for a range is a mean over photon energy.", "r²SCAN puts the filled d bands of Ag too high, so any transitions from them begin too low, in a true metal by some tenths of an eV.", "The lowest plasmon is taken as the first energy at which ε₁ rises through zero with an ε₂ under 2, or under 5 if that zero is sharp. The strongest peak of energy loss can lie far higher. Over 8 eV ε₁ often grazes zero, so the plasmon can be many eV wide, and another zero could have counted. Its energy hasn't been tested against measurement."], "structure": {"origin_choice": 2, "cell": {"a": 4.282, "c": 11.179}, "sites": [["Ca", "2c", 0.25, 0.25, 0.2507], ["Ag", "2a", 0.75, 0.25, 0], ["Ag", "2c", 0.25, 0.25, 0.6378], ["Ga", "2b", 0.75, 0.25, 0.5], ["Ga", "2c", 0.25, 0.25, 0.8641]], "relaxed_in": "r²SCAN", "starting_structure": "a calculated one from the Alexandria database"}, "values": {"unscreened_plasma_energy_of_free_electrons_eV": 6.32, "least_unscreened_plasma_energy_over_polarisations_eV": 5.66, "polarisation_of_plasmon_and_onset": "across c", "lowest_plasmon_eV": 11.16, "interband_onset_eV": null, "reflectance_percent": {"450 nm": 69, "550 nm": 78, "633 nm": 81, "650 nm": 80}, "permittivity_at_633_nm": {"ε1": -18, "ε2": 11}, "interband_ε2": {"0.5 eV": 64, "0.75 eV": 44, "1 eV": 25, "1.25 eV": 21, "1.5 eV": 20, "2 eV": 9.2, "3 eV": 3.7, "5 eV": 4.9}, "plasmonic_quality_−ε1/ε2_at_633_nm": 1.7, "colour_CIELAB": {"L*": 91, "a*": -3, "b*": 8, "C*": 9}, "sunlight_absorbed_by_an_opaque_piece_percent": 23, "daylight_through_a_10_nm_film_percent": 38, "width_of_hyperbolic_range_eV": 0.0, "absorption_of_a_small_sphere_in_water_um2_per_um3": {"400 to 700 nm": 32, "700 to 1350 nm": 3.2}, "mean_interband_ε2_from_800_to_2500_nm": 32}, "ground_state": {"method": "r²SCAN", "program": "dft", "energy_above_hull_meV_per_atom": 76, "magnetic_order": "none"}, "notes_on_the_results": {"notes": ["The free electrons' plasma energy is 6.32 eV (6.6 across c and 5.7 along c). The plasmon is given for light polarised across c, where the crystal conducts best. With the transitions between bands, the lowest plasmon lies at 11.16 eV, where that polarisation's ε₁ rises through zero and ε₂, with the free electrons' part, is 0.95.", "Up to 8 eV, the mean ε₂ of the transitions between bands has a local peak of 7.1 at 3.9 eV. For light polarised across c, the ε₂ of the transitions between bands is already over 1 at 0.3 eV, the lowest energy that is looked at, so no onset is given. A clear window, in which it stays under 1 just above the plasmon, is looked for only where the plasmon lies under 5 eV.", "Between 0.5 and 5 eV, a small sphere of it in water absorbs with its most prominent peak at 2.96 eV, where its cross-section for each volume is 73 μm² per μm³ and ε is −4.5 + 3.9i for the polarisation that absorbs most. By 5 eV that cross-section has risen further, to 89. The sphere's plasmon needs ε₁ near −3.5 and a small ε₂.", "From 3.16 eV to 3.78 eV, ε₁ is negative for one polarisation and positive for another. But to count as hyperbolic it has to be larger in size than ε₂ in both, and no such range is 0.05 eV wide. Within that stretch it comes nearest at 3.60 eV, where ε is −2.1 + 5.5i across c and 1.9 + 7.8i along c."]}, "run_times": {"this_property": ["r²SCAN single point with independent-particle optics (10 atoms, 294 k-points, 147-point k-mesh for the optics, 147 bands, k·p interpolation between the k-points): 1.8 min on 4 vCPUs (Intel Xeon)."]}}